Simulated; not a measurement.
{"formula": "CuBSe2", "space_group": "Pna2_1", "property": "second-order optical susceptibility", "method": {"name": "r²SCAN perturbation theory to third order, for the electrons at low frequency with the ions held", "program": "The DFT code, with our own scripts for the figures over directions", "known_error": "In our tests on 17 crystals with gaps over 1.5 eV in r²SCAN, a main entry was typically 15% from the one measured with infrared light and at worst 3 times it, in NaNO₂, and small entries were far rougher."}, "notes": ["The response has local fields but no excitons, and keeps r²SCAN's own gap, which is about 2.0 eV on its k-mesh, though a mesh can miss the band edges.", "d is half of χ⁽²⁾, in Voigt's notation with x, y and z along a, b and c. Symmetry, and Kleinman's at low frequency, gives the entries that aren't listed, and all change sign in the inverted crystal.", "A powder's d is Kurtz and Perry's root mean square over orientations, which ignores phase matching. The largest d is a size, without its sign.", "Copper's filled 3d levels lie too high in r²SCAN, which often makes the gap far too narrow, so the electrons' response may be several times too large.", "The remaining notes are on the crystal's structure and ground state.", "r²SCAN puts Cu's and Ag's filled d levels too high, so such a compound's gap is typically 0.6 to 1.1 eV too narrow, and can close."], "structure": {"cell": {"a": 6.137, "b": 7.381, "c": 5.986}, "sites": [["Cu", "4a", 0.0876, 0.1257, 0], ["B", "4a", 0.0647, 0.6266, 0.0084], ["Se", "4a", 0.0577, 0.6044, 0.6558], ["Se", "4a", 0.1072, 0.144, 0.607]], "relaxed_in": "r²SCAN", "starting_structure": "a calculated one from the Alexandria database"}, "values": {"powder_d_pm_per_V": 7.31, "largest_d_with_pump_and_harmonic_polarised_alike_pm_per_V": 15.7, "light_polarised_for_that_d": "along c", "d_pm_per_V": {"d33": -15.7, "d31": 7.32, "d32": 2.87}, "refractive_indices_for_light_polarised": {"along a": 2.947, "along b": 2.882, "along c": 2.986}, "miller_ratio_pm_per_V": 0.016}, "ground_state": {"method": "r²SCAN", "program": "dft", "energy_above_hull_meV_per_atom": 44, "magnetic_order": "none"}, "notes_on_the_results": {"notes": ["Miller's ratio is the powder's d over the cube of the mean linear susceptibility. The run bounds its own numerical error at 0.01 pm/V in an entry of d."]}, "run_times": {"this_property": ["r²SCAN DFPT Raman tensors and χ⁽²⁾ with their ground state (16 atoms, 48 k-points, 180-point k-mesh for the density and further k-points of its own for the field's response): 14 min on 16 vCPUs (Intel Xeon)."]}}